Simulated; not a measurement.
{"title": "A matched pair for the selective deposition of Mo: MoO₂Cl₂, with BuSH as the inhibitor, on Mo(110) and on TiO₂", "precursor": "MoO₂Cl₂ [dichlorodioxomolybdenum]", "inhibitor": "BuSH [butanethiol]", "co-reactant": "H₂ [hydrogen]", "series": ["Selective deposition: MoO₂Cl₂ [dichlorodioxomolybdenum], after each inhibitor, on two surfaces. The first is bare Mo(110), and the second is amorphous TiO₂ with 4.1 OH per nm²", "Selective deposition: MoO₂Cl₂ [dichlorodioxomolybdenum], after BuSH [butanethiol], on two surfaces. The first is bare Mo(110), and the second is each member in turn"], "method": "Plane-wave PAW DFT, on periodic slabs. Learned potentials quenched any glass and proposed the poses and paths, and r²SCAN+rVV10 refined the lowest, so it gives the structures, bond lengths and charges. The other functionals' energies are single points on those structures, with hybrids only where the slab has a gap. A lower pose or path may exist, and only a few sorts of first reaction were searched. On a layer those were up to three sorts at what is left of the surface, and one attack on the inhibitor.", "known_errors": "Such calculations failed our test of whether they predict a measured selectivity. A kinetic rule, which we fixed beforehand, turned their energies into a call of growth on one surface, on the other, or with no selectivity. It was right for 22 of 50 published cases (44%), where always saying “no selectivity” is right for 25. Of the 25 selective cases it got 6 and had 3 backwards, and it called 9 of the other 25 selective. Where all the functionals agreed it was right for 19 of 38. On 24 further cases it got 11, as does that same guess. This tests the slabs, the energies and that rule together, and says nothing of any one energy's accuracy. The simpler comparisons of rates that are given here weren't tested themselves, and neither they nor the methods' agreement should be read as a forecast of whether or where a film grows. Each surface is one small, ideal patch, which is taken to stay as it is. A rate is that of the most reactive site that was found, however scarce, so a face with few such sites can seem as reactive as one with many. Steps, grain boundaries, dirt, later reactions, the precursor's decomposition in the gas and the growth of nuclei are left out, so a ratio of first steps' rates isn't a film's selectivity. This method's transition states missed our check against measurements: r²SCAN+rVV10 put 18 of 19, mostly of small molecules on silicon and metals, lower against the gas than experiments do, and was off by 0.38 eV on average (76% of their mean size, or 3.7 decades in a rate at 250 °C), and rev-vdW-DF2 by 0.30 eV (59%). A second check judged r²SCAN+rVV10's mean errors by pass marks that we fixed beforehand. Its measurements are mostly of small molecules, and its desorptions mostly of weakly bound ones, near 200 K. The 55 free-energy barriers to desorption from metals were 22% off, mostly too high, which passes, but is no better than guessing one value for all (rev-vdW-DF2 was 30% off, mostly too low, and misses). Without Au and Ag r²SCAN+rVV10's error is 32%, which would miss. The 31 on bare oxides and graphite were 18% off, which passes (rev-vdW-DF2 was 29% off, and misses). The 20 prefactors of desorption were 1.5 decades off, mostly too high, which only just passes, but is no better than guessing one value for all. The 16 free-energy barriers to a first reaction on metals were 26% off, mostly too low, which misses (rev-vdW-DF2 was 26% off, mostly too low, and misses). The 14 free-energy barriers to a layer's decomposition on metals were 51% off, mostly too high, which misses, and is no better than guessing one value for all (rev-vdW-DF2 was 50% off, and misses). The worst was four times too high, in a perfect layer that left its fragments no free site, and 3 more layers gave no value. The 10 chances that a precursor reacts at a collision were 4.2 decades off, too high in 8, which misses, and is no better than guessing one value for all (rev-vdW-DF2 was 4.0 decades off, too high in 8, and misses). About half of those references are our estimates from the dose that saturates a face, whereas the calculation is for its best site. The 12 chances that H₂ or CH₄ reacts at a collision with a metal were 1.6 decades off, too high in 12, which passes (rev-vdW-DF2 was 1.0 decades off, too high in 10, and passes). The 43 full layers' densities were 27% off, which misses. On metals the outcome was right for 42 of 43 molecules that react on heating, and 18 of 27 that leave whole, which misses. Another 5 of its slowest cases hadn't ended. No rate was checked for a precursor of Mo, Ru or Hf, on a native oxide, or for any precursor on a layer.", "definitions": "Energies are electronic ones, in eV, with no zero-point term. A binding energy, a top and a reaction energy count from the surface and the molecule apart, and are negative where they lie lower. A reaction's top is its highest saddle, or what stands in for one, and its products may lie higher still. Its barrier is that top above the whole molecule's bound state, as it's given. No barrier was searched between that state and the gas or a path's start, so the desorption barrier is taken as the binding's size. A reaction's values are those of the site where its path was followed, and its product may lie lower at another. A table of the fastest reaction's rates takes each method's own fastest at each temperature. But on a layer each reaction's way in from the gas was followed too, and gives the top where it's the harder step. A layer's loss counts from the intact layer, with any co-reactant apart. It's that of one of the better-held molecules, so a weaker one may go sooner, and the last ones later. A method that has no value for it is given r²SCAN+rVV10's in the fates. Those and the uptakes are a freshly dosed layer's, before any co-reactant. A star marks what is bound to the surface, and ·H a molecule or ligand that has taken up a hydrogen.", "rates": {"about": "Rates are by transition-state theory, from each named method's energies on r²SCAN+rVV10's structures, with a value for each temperature. The spread is the range of the methods' logarithms. rev-vdW-DF2 and optB88-vdW are close kin, so their agreement shows little. Gases are ideal, with their translation, rigid rotation, symmetry number and spin. Calculated vibrations are r²SCAN+rVV10's harmonic ones, of the whole molecule and of the surface's light atoms that it engages. A small imaginary one counts as real, and any under 50 cm⁻¹ is raised to that. Vibrations from the clean face are r²SCAN+rVV10's harmonic ones for the same sort of state without the inhibitor, so they leave out any entropy that crowding takes. Estimated vibrations come from a rule of ours, which turns a gas's rigid motions into soft vibrations and is fitted to calculated ones, so their prefactors are only typical ones. On 919 calculated states, most of them outside that fit, it misses the free energy's thermal part by 12% on average (about 13-fold in a rate at 280 °C), and by far more with bulky ligands, so it's shifted to match a like calculated state where there is one. Every site is taken to cover 0.2 nm², to match the calculated one, to ignore its neighbours and to trap each molecule that strikes it while it's empty. Desorption follows from that by detailed balance. “At once” marks a constant over kT/h, about 10¹³ s⁻¹, where this theory fails and no spread is given. A reaction's rate is how fast an unreacted site is converted for good, if that were its only reaction. A product can fall back until its by-product leaves, or until a further step uses it up, which is assumed to take a second. Only the time that a site spends unreacted is counted, unless a reaction's note says otherwise, so a rate can exceed that step's. A reaction with no barrier, whose product lies below the bound molecule, is taken straight from the gas, with no wait as that molecule, so its rate is an upper limit. A layer's group that leaves as a molecule counts as lost only once it's in the gas. An H atom that splits off an arriving molecule on a metal is assumed not to return. The rate includes the wait for a molecule, so it can't exceed the collisions, and methods that all reach that limit may still differ on the barrier. Tunnelling, other conformers and a weakly bound molecule's free gliding are left out, so the spread isn't the whole error. These are single steps on an ideal face, and not rates of growth.", "celsius": [250, 400, 550], "pressures_Pa": {"precursor": 10, "inhibitor": 100, "co-reactant": 100}}, "surfaces": {"Mo(110)": {"is": "bare Mo(110)", "work_function_eV": {"r²SCAN+rVV10": 4.74}}, "TiO₂": {"is": "amorphous TiO₂ with 4.1 OH per nm²", "note": "This is one patch of 1.5 nm² of one glass, whose sites differ from each other and from other patches'. It has a hollow about 5 Å deep. In r²SCAN+rVV10 its three water molecules gain 1.35, 1.05 and 0.44 eV in turn, so the last is too weakly bound to stay even in moist air, and the second would probably desorb in a hot, dry reactor.", "slab's_band_edges_from_the_vacuum_eV": {"r²SCAN+rVV10": {"highest_filled": -7.82, "lowest_empty": -4.6}, "HSE06-D3(BJ)": {"highest_filled": -8.55, "lowest_empty": -4.15}}}}, "precursor_on_the_clean_surfaces": {"Mo(110)": {"cell": "1.12 nm², 64 atoms before the gas, 3×3 k-points and 540 eV", "doubts": ["Some of these results are doubtful; see the notes after them."], "whole_molecule": {"held_by": "4 bonds between its Mo and the face's Mo, 4 bonds between its O and the face's Mo and 5 bonds between its Cl and the face's Mo", "shortest_distances_Å": {"its Mo to the face's Mo": 2.39, "its O to the face's Mo": 1.91, "its Cl to the face's Mo": 2.51}, "its_most_stretched_bond": "Mo–Cl, by 27%", "bader_charge_of_the_bound_molecule_e": -2.42, "binding_energy_eV": {"r²SCAN+rVV10": -5.06, "rev-vdW-DF2": -4.54, "optB88-vdW": -4.52, "spread": "0.54 eV (11%)"}, "vibrations": "calculated", "desorption": {"log10_prefactor_per_second_at_400_C": 17.6, "log10_rate_constant_per_second": {"r²SCAN+rVV10": [-30.1, -19.5, -12.7], "rev-vdW-DF2": [-25.1, -15.5, -9.5], "optB88-vdW": [-24.9, -15.4, -9.4], "spread": [5.2, 4.1, 3.3]}}}, "fastest_reaction_by_r²SCAN+rVV10_at_400_C": {"equation": "MoO₂Cl₂ → MoO₂Cl* + Cl*", "doubts": ["Some of these results are doubtful; see the notes after them."], "sort": "scission of its Mo–Cl bond", "bader_charge_of_the_gas's_atoms_at_its_end_e": -2.71, "vibrations": "calculated", "notes_on_the_results": {"doubts": ["No barrier was found on the path to its product, so its rate is an upper limit.", "Its reaction energy is that of a lower form of the product, to which no way was calculated."]}}, "other_reactions": [{"equation": "MoO₂Cl₂ → MoOCl* + O* + Cl*, in which further bonds part too", "doubts": ["Some of these results are doubtful; see the notes after them."], "notes_on_the_results": {"doubts": ["Another proposed path, which might be lower, came to nothing in DFT.", "One of its bonds parts where no saddle was located, so its saddle is that of another stage.", "Bonds other than its own changed too, and the energies include that."]}}], "notes_on_the_results": {"doubts": ["The bound molecule has a bond far longer than in the gas (Mo–Cl, by 27%), so it's only loosely called whole.", "The single point of the bound molecule has a force of 0.18 eV/Å, where the run that made its structure had 0.02. That run had no spin, and the single point has moments."]}}, "TiO₂": {"cell": "1.46 nm², 117 atoms before the gas, 1×1 k-points and 540 eV", "doubts": ["Some of these results are doubtful; see the notes after them."], "whole_molecule": {"held_by": "1 bond between its O and the face's Ti and 1 bond between its Mo and the face's O", "shortest_distances_Å": {"its O to the face's Ti": 2.08, "its Mo to the face's O": 2.14}, "its_most_stretched_bond": "Mo–Cl, by 5%", "bader_charge_of_the_bound_molecule_e": -0.06, "binding_energy_eV": {"r²SCAN+rVV10": -1.39, "rev-vdW-DF2": -1.07, "optB88-vdW": -1.27, "HSE06-D3(BJ)": -1.42, "ωB97M-V": -1.32, "spread": "0.35 eV (25%)"}, "vibrations": "calculated", "desorption": {"log10_prefactor_per_second_at_400_C": 18.2, "log10_rate_constant_per_second": {"r²SCAN+rVV10": [6.3, 9.0, 10.6], "rev-vdW-DF2": [9.3, 11.3, 12.6], "optB88-vdW": [7.5, 9.9, 11.4], "HSE06-D3(BJ)": [5.9, 8.7, 10.4], "ωB97M-V": [7.0, 9.5, 11.1], "spread": [2.6, 2.2]}}}, "fastest_reaction_by_r²SCAN+rVV10_at_400_C": {"equation": "O–H* + MoO₂Cl₂ → O–MoO₂Cl* + HCl", "doubts": ["Some of these results are doubtful; see the notes after them."], "sort": "exchange of its Cl with the face's O–H", "lengths_at_its_top_Å": {"O–H, parting": 1.35, "Mo–O, forming": 2.04}, "reaction_energy_with_the_by_product_in_the_gas_eV": {"r²SCAN+rVV10": -0.6, "rev-vdW-DF2": -0.46, "optB88-vdW": -0.55, "HSE06-D3(BJ)": -0.85, "ωB97M-V": -0.67, "spread": "0.39 eV (65%)"}, "desorption_barrier_of_the_by_product_eV": {"r²SCAN+rVV10": 0.47, "rev-vdW-DF2": 0.38, "optB88-vdW": 0.49, "HSE06-D3(BJ)": 0.45, "ωB97M-V": 0.45, "spread": "0.11 eV (23%)"}, "vibrations": "calculated", "log10_prefactor_per_second_at_400_C": 13.6, "notes_on_the_results": {"doubts": ["One of its bonds parts where no saddle was located, so its saddle is that of another stage."]}}, "other_reactions": [{"equation": "MoO₂Cl₂ → MoO₂Cl* + Cl*", "r²SCAN+rVV10": {"reaction_energy_eV": -1.14}, "notes_on_the_results": {"doubts": ["At 400 °C its product mostly falls back."]}}, {"equation": "O–H* + MoO₂Cl₂ → O–MoOCl₂(OH)*", "r²SCAN+rVV10": {"reaction_energy_eV": -1.22}, "notes_on_the_results": {"doubts": ["At 400 °C its product mostly falls back.", "A path with a saddle 0.38 eV lower was passed over, for its poorer product or its other stages."]}}], "notes_on_the_results": {"doubts": ["D3's coefficients for Mo switch near these structures, by a step of about 0.09 eV for each such atom, so HSE06-D3(BJ)'s values are less sure."]}}}, "inhibitor_on_the_clean_surfaces": {"Mo(110)": {"cell": "1.12 nm², 64 atoms before the gas, 3×3 k-points and 510 eV", "whole_molecule": {"held_by": "2 bonds between its S and the face's Mo", "shortest_distances_Å": {"its S to the face's Mo": 2.42}, "bader_charge_of_the_bound_molecule_e": -0.24, "binding_energy_eV": {"r²SCAN+rVV10": -2.05, "rev-vdW-DF2": -1.85, "optB88-vdW": -1.84, "spread": "0.21 eV (10%)"}, "vibrations": "calculated", "desorption": {"log10_prefactor_per_second_at_400_C": 17.8, "log10_rate_constant_per_second": {"r²SCAN+rVV10": [-0.9, 3.3, 5.9], "rev-vdW-DF2": [1.0, 4.8, 7.1], "optB88-vdW": [1.1, 4.9, 7.2], "spread": [2.0, 1.6, 1.3]}}}, "fastest_reaction_by_r²SCAN+rVV10_at_400_C": {"equation": "BuSH → C₄H₉S* + H*", "sort": "a reaction in which its S–H bond parts", "lengths_at_its_top_Å": {"S–H, parting": 1.41}, "bader_charge_of_the_gas's_atoms_at_its_end_e": -1.1, "vibrations": "calculated and estimated", "log10_prefactor_per_second_at_400_C": 12.4}, "other_reactions": [{"equation": "BuSH → SBu* + H*, by S–H scission"}, {"equation": "BuSH → C₄H₉S* + H*, by C–H scission"}]}, "TiO₂": {"cell": "1.46 nm², 117 atoms before the gas, 1×1 k-points and 540 eV", "whole_molecule": {"held_by": "1 bond between its S and the face's Ti", "shortest_distances_Å": {"its S to the face's Ti": 2.7}, "bader_charge_of_the_bound_molecule_e": 0.12, "binding_energy_eV": {"r²SCAN+rVV10": -1.12, "rev-vdW-DF2": -0.98, "optB88-vdW": -1.23, "HSE06-D3(BJ)": -1.26, "ωB97M-V": -1.12, "spread": "0.28 eV (25%)"}, "vibrations": "calculated", "desorption": {"log10_prefactor_per_second_at_400_C": 17.3, "log10_rate_constant_per_second": {"r²SCAN+rVV10": [8.0, 10.1, 11.4], "rev-vdW-DF2": [9.3, 11.1, 12.2], "optB88-vdW": [6.9, 9.3, 10.7], "HSE06-D3(BJ)": [6.6, 9.0, 10.5], "ωB97M-V": [8.0, 10.1, 11.4], "spread": [2.7, 2.1, 1.7]}}}, "fastest_reaction_by_r²SCAN+rVV10_at_400_C": {"equation": "OH* + BuSH → SBu* + H₂O", "sort": "condensation of its S–H with the face's O–H group", "lengths_at_its_top_Å": {"S–H, parting": 1.69, "H–O, forming": 1.16, "Ti–S, forming": 2.51}, "desorption_barrier_of_the_by_product_eV": {"r²SCAN+rVV10": 0.74, "rev-vdW-DF2": 0.65, "optB88-vdW": 0.67, "HSE06-D3(BJ)": 0.68, "ωB97M-V": 0.65, "spread": "0.09 eV (12%)"}, "vibrations": "calculated", "log10_prefactor_per_second_at_400_C": 11.8}, "other_reactions": [{"equation": "BuSH → SBu* + H*, by S–H scission", "doubts": ["Some of these results are doubtful; see the notes after them."], "r²SCAN+rVV10": {"reaction_energy_eV": -0.82}, "notes_on_the_results": {"doubts": ["At 400 °C its product mostly falls back.", "Its product is only a shoulder just past the saddle, and no settled form of it was found."]}}]}}, "inhibitor_layers": {"Mo(110)": {"form": "a layer of C₄H₉S from BuSH, held by S–Mo bonds (BuSH → C₄H₉S* + ½ H₂)", "molecules_in_the_cell": 9, "molecules_per_nm2": 5.9, "height_Å": 7.8, "bonds_to_the_face": {"S–Mo": {"for_each_molecule": 3.0, "mean_Å": 2.52}}, "share_of_the_face_hidden_from_above": 1.0, "widest_opening_from_above_Å": 0.0, "widest_opening_with_one_missing_Å": 0.5, "energy_of_adding_the_first_eV": {"r²SCAN+rVV10": -3.02, "rev-vdW-DF2": -2.81, "optB88-vdW": -2.8, "spread": "0.22 eV (7%)"}, "loss_by_heat": {"equation": "C₄H₉S* → C₄H₉* + S*", "doubts": ["Some of these results are doubtful; see the notes after them."], "vibrations": "calculated and estimated", "notes_on_the_results": {"doubts": ["By r²SCAN+rVV10 at 400 °C its product mostly falls back, so its rate of crossing is an upper limit on its decomposing by this path.", "In C₄H₉S* → C₄H₉* + S* nothing was followed to the gas. Its products were reached by no joined path, and may still lie far above their lowest places. So the molecule may decompose nearly as fast as it crosses that top.", "Its reaction energy is that of a lower form of the product, to which no way was calculated.", "The layer is crowded, in that its weakest molecule gains 0.7 eV less than a lone one in r²SCAN+rVV10. Any one molecule's loss can relieve that, so a fast loss may only thin the layer."]}}, "loss_by_H₂": {"equation": "C₄H₉S* + H₂ → BuSH + H*", "doubts": ["Some of these results are doubtful; see the notes after them."], "reaction_energy_with_the_by_product_in_the_gas_eV": {"r²SCAN+rVV10": 1.88, "rev-vdW-DF2": 1.78, "optB88-vdW": 2.0, "spread": "0.22 eV (12%)"}, "vibrations": "calculated", "log10_rate_per_molecule_per_second": {"r²SCAN+rVV10": [-10.2, -4.6, -2.1], "rev-vdW-DF2": [-7.8, -3.8, -1.6], "optB88-vdW": [-9.7, -5.4, -2.9], "spread": [2.4, 1.6, 1.3]}, "notes_on_the_results": {"doubts": ["Its saddle is that of one stage of the reaction, and wasn't joined to the reactants and the product, so a higher one may lie on the way.", "The saddle relaxes back to a split H₂, whose energy is known only in r²SCAN+rVV10. The other methods' rates shift that by their median difference in 35 like losses on this face.", "This is of H₂'s binding. No bound state of the whole molecule was found.", "The layer is crowded, in that its weakest molecule gains 0.7 eV less than a lone one in r²SCAN+rVV10. Any one molecule's loss can relieve that, so a fast loss may only thin the layer."]}}}, "TiO₂": {"form": "a layer of C₄H₉S from BuSH, held by S–Ti bonds, in place of some of the face's OH (BuSH + OH* → C₄H₉S* + H₂O)", "molecules_in_the_cell": 4, "molecules_per_nm2": 2.7, "bonds_to_the_face": {"S–Ti": {"for_each_molecule": 1.2, "mean_Å": 2.4}}, "share_of_the_face_hidden_from_above": 0.84, "widest_opening_from_above_Å": 2.0, "face's_protons_left_in_the_cell": {"O–H": 2}, "energy_of_adding_the_first_eV": {"r²SCAN+rVV10": -0.16, "rev-vdW-DF2": -0.13, "optB88-vdW": -0.3, "HSE06-D3(BJ)": -0.4, "ωB97M-V": -0.14, "spread": "0.27 eV (169%)"}, "loss_by_heat": {"equation": "C₄H₉S* + H* → BuSH", "doubts": ["Some of these results are doubtful; see the notes after them."], "reaction_energy_with_the_by_product_in_the_gas_eV": {"r²SCAN+rVV10": 0.76, "rev-vdW-DF2": 0.59, "optB88-vdW": 0.85, "HSE06-D3(BJ)": 0.9, "ωB97M-V": 0.78, "spread": "0.31 eV (41%)"}, "vibrations": "calculated", "notes_on_the_results": {"doubts": ["A stretch of its way has no located saddle, and a higher one may lie there.", "The step C₄H₉S* + H* → BuSH uses up a cell's 2 remaining acidic H, so by itself it can take at most 2 of its 4 molecules, and only thins the layer.", "The layer is crowded, in that its weakest molecule gains 0.3 eV less than a lone one in r²SCAN+rVV10. Any one molecule's loss can relieve that, so a fast loss may only thin the layer."]}}, "loss_by_H₂": {"equation": "C₄H₉S* + H₂ → BuSH + H*", "doubts": ["Some of these results are doubtful; see the notes after them."], "reaction_energy_with_the_by_product_in_the_gas_eV": {"r²SCAN+rVV10": 1.77, "rev-vdW-DF2": 1.71, "optB88-vdW": 1.97, "HSE06-D3(BJ)": 1.81, "ωB97M-V": 1.62, "spread": "0.35 eV (20%)"}, "vibrations": "calculated", "log10_rate_per_molecule_per_second": {"r²SCAN+rVV10": [-8.1, -4.5, -2.5], "rev-vdW-DF2": [-7.6, -2.5], "optB88-vdW": [-10.1, -5.9], "HSE06-D3(BJ)": [-8.5, -4.8, -2.5], "ωB97M-V": [-6.7, -3.7, -2.3]}, "notes_on_the_results": {"doubts": ["The layer is crowded, in that its weakest molecule gains 0.3 eV less than a lone one in r²SCAN+rVV10. Any one molecule's loss can relieve that, so a fast loss may only thin the layer."]}}, "notes_on_the_results": {"doubts": ["At 200 °C, with the inhibitor at 100 Pa and what it gives off at 0.1 Pa, this layer's free energy is about 0.5 eV a cell above that of a layer of 1 molecule, by r²SCAN+rVV10 and a lone molecule's thermal terms. So it would fill only with more of the inhibitor, or less of that gas."]}}}, "precursor_on_a_full_layer": {"TiO₂": {"note": "These take the layer as given, though r²SCAN+rVV10 doesn't show it to stay at 250 or 400 or 550 °C.", "cell": "1.46 nm², with 165 atoms in the slab and its layer, 1×1 k-points and a cutoff of 540 eV", "doubts": ["Some of these results are doubtful; see the notes after them."], "not_searched": ["The clean face's reaction O–H* + MoO₂Cl₂ → O–MoOCl₂(OH)* wasn't searched here.", "The clean face's reaction MoO₂Cl₂ → MoO₂Cl* + Cl* wasn't searched here."], "whole_molecule": {"held_by": "bonding of its Mo to an inhibitor's S and bonding of its Cl to the face's Ti", "shortest_distances_Å": {"its Cl to the face's Ti": 2.46, "its Mo to an inhibitor's S": 2.49}, "height_of_its_Mo_above_the_undisturbed_layer's_highest_heavy_atom_Å": -1.5, "bader_charge_of_the_bound_molecule_e": -0.27, "binding_energy_eV": {"r²SCAN+rVV10": -1.31, "rev-vdW-DF2": -1.12, "optB88-vdW": -1.32, "HSE06-D3(BJ)": -1.48, "ωB97M-V": -1.37, "spread": "0.36 eV (27%)"}, "vibrations": "estimated", "desorption": {"log10_prefactor_per_second_at_400_C": 17.9, "log10_rate_constant_per_second": {"r²SCAN+rVV10": [5.4, 8.2, 9.9], "rev-vdW-DF2": [7.2, 9.6, 11.1], "optB88-vdW": [5.3, 8.1, 9.9], "HSE06-D3(BJ)": [3.8, 6.9, 8.9], "ωB97M-V": [4.8, 7.8, 9.6], "spread": [2.7, 2.2]}}}, "fastest_reaction_by_r²SCAN+rVV10_at_400_C": {"equation": "[C₄H₉S]* + MoO₂Cl₂ → Cl* + [C₄H₉S]MoO₂Cl, where the inhibitor's group is in square brackets", "sort": "an attack at the S that anchors the inhibitor, with a ligand going to the face's Ti", "reaction_energy_with_the_by_product_in_the_gas_eV": {"r²SCAN+rVV10": 0.1, "rev-vdW-DF2": 0.05, "optB88-vdW": 0.29, "HSE06-D3(BJ)": 0.21, "ωB97M-V": 0.24, "spread": "0.24 eV (240%)"}, "vibrations": "estimated", "notes_on_the_results": {"doubts": ["Its energy rises all the way to its products, with no transition state."]}}, "other_reactions": [{"equation": "O–H* + MoO₂Cl₂ → O–MoO₂Cl* + HCl", "doubts": ["Some of these results are doubtful; see the notes after them."], "r²SCAN+rVV10": {"reaction_energy_with_the_by_product_in_the_gas_eV": -0.41}, "notes_on_the_results": {"doubts": ["Its saddle wasn't followed down to the reactants and the products.", "Other bonds changed too, or an inhibitor was pushed up, and the energies include that."]}}], "notes_on_the_results": {"doubts": ["D3's coefficients for Mo switch near these structures, by a step of about 0.11 eV for each such atom, so HSE06-D3(BJ)'s values are less sure."]}}}, "precursor_on_a_layer_with_one_molecule_missing": {"Mo(110)": {"note": "These take the layer as given, though r²SCAN+rVV10 doesn't show it to stay at 250 or 400 or 550 °C.", "cell": "1.54 nm², with 200 atoms in the slab and its layer, 2×2 k-points and a cutoff of 540 eV", "doubts": ["Some of these results are doubtful; see the notes after them."], "not_searched": ["The products of scission of its Mo–Cl bond didn't keep their bonds as DFT relaxed them."], "whole_molecule": {"held_by": "the charge that it has traded with the surface, with no bond or hydrogen bond, going by distances", "shortest_distances_Å": {"its Mo to an inhibitor's H": 3.21}, "height_of_its_Mo_above_the_undisturbed_layer's_highest_heavy_atom_Å": 1.0, "bader_charge_of_the_bound_molecule_e": -0.6, "binding_energy_eV": {"r²SCAN+rVV10": -1.08, "rev-vdW-DF2": -0.75, "optB88-vdW": -0.92, "spread": "0.33 eV (31%)"}, "vibrations": "estimated", "desorption": {"log10_prefactor_per_second_at_400_C": 16.4, "log10_rate_constant_per_second": {"r²SCAN+rVV10": [7.4, 9.4, 10.7], "rev-vdW-DF2": [10.6, 11.9, 12.7], "optB88-vdW": [8.9, 10.6, 11.6], "spread": [3.2, 2.5, 2.0]}}}, "notes_on_the_results": {"doubts": ["The whole precursor binds more strongly once it has entered between the inhibitors, which is listed as a reaction.", "The bound precursor is partly or wholly an ion, with no bond to the face or the layer. Such ions repel, so this binding holds only for about one to a cell, and doesn't show that they would fill the sites. No hybrid checked that transfer of charge, which semilocal functionals tend to overstate."]}}, "TiO₂": {"note": "These take the layer as given, though r²SCAN+rVV10 doesn't show it to stay at 250 or 400 or 550 °C.", "cell": "1.46 nm², with 153 atoms in the slab and its layer, 1×1 k-points and a cutoff of 540 eV", "doubts": ["Some of these results are doubtful; see the notes after them."], "not_searched": ["The clean face's reaction O–H* + MoO₂Cl₂ → O–MoOCl₂(OH)* wasn't searched here.", "The clean face's reaction MoO₂Cl₂ → MoO₂Cl* + Cl* wasn't searched here."], "whole_molecule": {"held_by": "bonding of its Mo to an inhibitor's S, bonding of its Cl to the face's Ti, bonding of its O to the face's Ti and bonding of its Mo to the face's O", "shortest_distances_Å": {"its O to the face's Ti": 2.15, "its Cl to the face's Ti": 2.49, "its Mo to an inhibitor's S": 2.5}, "height_of_its_Mo_above_the_undisturbed_layer's_highest_heavy_atom_Å": -0.5, "bader_charge_of_the_bound_molecule_e": -0.26, "binding_energy_eV": {"r²SCAN+rVV10": -1.53, "rev-vdW-DF2": -1.26, "optB88-vdW": -1.46, "HSE06-D3(BJ)": -1.5, "ωB97M-V": -1.52, "spread": "0.27 eV (18%)"}, "vibrations": "estimated", "desorption": {"log10_prefactor_per_second_at_400_C": 17.9, "log10_rate_constant_per_second": {"r²SCAN+rVV10": [3.3, 6.6, 8.6], "rev-vdW-DF2": [5.9, 8.6, 10.3], "optB88-vdW": [4.0, 7.1, 9.1], "HSE06-D3(BJ)": [3.6, 6.8, 8.8], "ωB97M-V": [6.7, 8.7]}}}, "fastest_reaction_by_r²SCAN+rVV10_at_400_C": {"equation": "[C₄H₉S]* + MoO₂Cl₂ → Cl* + [C₄H₉S]MoO₂Cl, where the inhibitor's group is in square brackets", "doubts": ["Some of these results are doubtful; see the notes after them."], "sort": "an attack at the S that anchors the inhibitor, with a ligand going to the face's Ti", "reaction_energy_with_the_by_product_in_the_gas_eV": {"r²SCAN+rVV10": -0.06, "rev-vdW-DF2": -0.07, "optB88-vdW": 0.08, "HSE06-D3(BJ)": 0.06, "ωB97M-V": 0.04, "spread": "0.15 eV"}, "vibrations": "estimated", "notes_on_the_results": {"doubts": ["Its energy rises all the way to its products, with no transition state.", "Other bonds changed too, or an inhibitor was pushed up, and the energies include that."]}}, "other_reactions": [{"equation": "O–H* + MoO₂Cl₂ → O–MoO₂Cl* + HCl", "doubts": ["Some of these results are doubtful; see the notes after them."], "r²SCAN+rVV10": {"reaction_energy_with_the_by_product_in_the_gas_eV": -0.36}, "notes_on_the_results": {"doubts": ["Other bonds changed too, or an inhibitor was pushed up, and the energies include that."]}}], "notes_on_the_results": {"doubts": ["Other bonds changed too, or an inhibitor was pushed up, and the energies include that.", "D3's coefficients for Mo switch near these structures, by a step of about 0.10 eV for each such atom, so HSE06-D3(BJ)'s values are less sure."]}}}, "comparison": {"about": "These are calculated steps on ideal slabs, and no forecast of whether or where a film grows, even where the methods agree. A rule that we built on such steps called 22 of 50 published cases of selective deposition rightly (44%), where always saying “no selectivity” gets 25. What follows comes from the same states as the rates above. The precursor's uptake is how often an empty site gains it for at least a second. Where the bound molecule stays that long, every collision is assumed to count, less any that a calculated saddle before that state turns back. Otherwise it's the collisions times the chance of its likeliest reaction that leaves its central atom there. It has a range where a product can fall back or carry that atom off, or where the whole molecule, if it ignored its neighbours, would fill most sites but leaves within a second, as the further step that uses that state up takes a second or no time. Where r²SCAN+rVV10 has a by-product leave within that second, its calculated exit is the further step, and gives no range. By our own criterion the inhibitor stays where a lone molecule takes the layer's form within 100 s at 100 Pa, and then can't return to the gas within a second. A form that loses an H to a metal, or an acidic one to a bare metallic nitride's N or a metal's adsorbed O (whose hop to the metal is assumed), stays instead unless it's over 0.2 eV uphill in free energy, with that H adsorbed or gone as H₂ at 0.1 Pa, and always where we lack the H's energy. The layer is then taken to be complete, unless heat removes one of its molecules, or takes one over the top of a scission on a metal (other than a β hydrogen's), within a second, which may only thin it, and the precursor then has no rate. Nor has it where a form that wouldn't last crosses such a top, or loses one of two fragments other than H, sooner than it returns to the gas. Otherwise, where no form stays the surface is taken to be clean, though a few molecules may still break there, and where only another form does, whose layer wasn't calculated, the precursor has no rate. A layer is full by our own cut-off on what a further molecule gains, and a missing molecule's site is as it was before the inhibitor came. Further bonds, cross-links and reactions of a molecule's leftover ligands are left out, and only a few sorts of loss were searched. A form that has given off a by-product is assumed not to return, though on a hydroxylated oxide it might, by taking a neighbouring OH's proton.", "the_inhibitor's_fate": {"Mo(110)": {"r²SCAN+rVV10": ["thins or decomposes", "thins or decomposes", "thins or decomposes"], "rev-vdW-DF2": ["thins or decomposes", "thins or decomposes", "thins or decomposes"], "optB88-vdW": ["thins or decomposes", "thins or decomposes", "thins or decomposes"]}, "TiO₂": {"r²SCAN+rVV10": ["is thinned by heat", "is thinned by heat", "thins or decomposes"], "rev-vdW-DF2": ["is thinned by heat", "is thinned by heat", "thins or decomposes"], "optB88-vdW": ["is thinned by heat", "is thinned by heat", "thins or decomposes"], "HSE06-D3(BJ)": ["is thinned by heat", "is thinned by heat", "thins or decomposes"], "ωB97M-V": ["is thinned by heat", "is thinned by heat", "thins or decomposes"]}}, "log10_of_the_precursor's_uptake_on_Mo(110)_over_that_on_TiO₂": {"without the inhibitor": {"r²SCAN+rVV10": [0.0, 0.0, 0.1], "rev-vdW-DF2": [0.0, 0.4, 1.1], "optB88-vdW": [0.0, 0.0, 0.3], "spread": [0.0, 0.4, 1.0]}}, "at_400_C": {"without the inhibitor": "By r²SCAN+rVV10, on Mo(110) the precursor binds by 5.1 eV and stays, and is assumed to be taken up at every collision, which is an upper limit, as any barrier on its way in is left out. On Mo(110) its bound state already has a bond far longer than in the gas, and so is partly reacted. On TiO₂ the precursor is taken up by reacting (O–H* + MoO₂Cl₂ → O–MoO₂Cl* + HCl), at about 10^4 s⁻¹. On TiO₂ part of that reaction's way has no calculated top, so the rate may be too high. Its calculated uptake is within tenfold on the two by all 3 methods. It's over 1 s⁻¹ on both by all 3 methods."}}, "run_times": {"about": "Measured hours of all the calculations that this pair draws on, most of which other records share. A card is a GPU.", "programs": ["dft", "dft", "PET-MAD-S 1.6.0", "dft-python", "simple-dftd3 1.7"], "r²SCAN+rVV10": {"core_hours": 2103.01}, "rev-vdW-DF2": {"core_hours": 276.71}, "optB88-vdW": {"core_hours": 312.48}, "HSE06-D3(BJ)": {"core_hours": 0.57, "card_hours": 0.36}, "ωB97M-V": {"core_hours": 1.52, "card_hours": 0.82}, "searches, and other runs": {"core_hours": 966.07, "card_hours": 0.32}}}